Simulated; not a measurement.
{"formula": "Sr2Pt3Sn", "space_group": "R-3m", "property": "relaxed structure and formation energy", "method": {"name": "r²SCAN", "program": "our DFT code", "known_error": "On alloys and other crystals with few anions or none in our tests, it missed measured formation enthalpies by 0.05 eV per atom and volumes by 1.5% on average. Its competing phases and elements may have used any of our builds. Put on one zero, their energies agreed within 0.13 meV per atom in nine of ten, but about one magnetic run in fifty ended in another state."}, "notes": ["A learned potential took the relaxation's first steps, and DFT finished it. No distortion of lower symmetry was looked for, except any that an order of spins or orbitals brings, so the crystal may be unstable against one.", "The values with spin–orbit coupling rest on a further run, with no atom moved. All the others leave it out. In our tests on six compounds, our DFT code and VASP differed by 0.01 eV per atom on average in the coupling's effect on the formation energy.", "The hull is built from a list of measured and predicted phases of these elements, in the same method. Most of those were relaxed by a learned potential and then loosely by DFT, which in a few left the potential's cell as it was.", "In our tests the cohesive energies of 22 transition metals missed by 0.4 eV per atom on average, and a compound carries its elements' errors in proportion.", "The states at the Fermi level are averaged over about 0.1 eV.", "The formation energy is relative to fcc Sr (ferromagnetic in r²SCAN, unlike the real metal; the moments lower that metal by about 8 meV per Sr atom), fcc Pt and grey Sn.", "Our list of phases has no other structure of this formula, so none was compared.", "r²SCAN puts grey tin, the reference for Sn, about 0.1 eV per atom too far below white tin, the metal (against the real difference in Mehl et al., arXiv:2010.07168). So a metal's formation energy can be about 0.1 eV too high for each Sn atom, as our fit to measured intermetallics also finds, with a wide scatter. That changes its energy above the hull only where elemental Sn is a competing phase."], "structure": {"cell": {"a": 5.804, "c": 13.217}, "sites": [["Sr", "6c", 0, 0, 0.3769], ["Pt", "9d", 0.5, 0, 0.5], ["Sn", "3a", 0, 0, 0]], "relaxed_in": "r²SCAN", "before_relaxation": {"source": "a calculated one from the Alexandria database", "space_group": "R-3m", "cell": {"a": 5.823, "c": 13.421}, "sites": [["Sr", "6c", 0, 0, 0.377], ["Pt", "9d", 0.5, 0, 0.5], ["Sn", "3a", 0, 0, 0]]}}, "values": {"formation_energy_eV_per_atom": -0.885, "energy_above_hull_meV_per_atom": 55, "cohesive_energy_eV_per_atom": 4.87, "band_gap_eV": 0.0, "states_at_fermi_level_per_eV_per_atom": 0.51, "unenhanced_sommerfeld_coefficient_mJ_per_K2_per_mol_of_atoms": 1.2, "density_g_per_cm3": 11.36, "volume_Å3_per_atom": 21.42, "magnetic_order": "none", "formation_energy_with_spin_orbit_eV_per_atom": -0.849, "band_gap_with_spin_orbit_eV": 0.0, "states_at_fermi_level_with_spin_orbit_per_eV_per_atom": 0.56, "dimensions_of_bonding": 3, "is_polar": false, "nearest_neighbours_Å": {"Pt–Sn": 2.77, "Sr–Pt": 3.24}, "neighbours": {"Sr": "9 Pt (3 at 3.24 and 6 at 3.33 Å), 4 Sr (1 at 3.25 and 3 at 3.54 Å) and 3 Sn at 3.40 Å", "Pt": "2 Sn at 2.77 Å, 4 Pt at 2.90 Å and 6 Sr (2 at 3.24 and 4 at 3.33 Å)", "Sn": "6 Pt at 2.77 Å and 6 Sr at 3.40 Å [icosahedron]"}, "lowest_mixture_of_other_formulas": [{"formula": "SrPt2", "space_group": "Fd-3m", "share_of_atoms": 0.5, "formation_energy_eV_per_atom": -0.946, "structure_is_from": "the Materials Project"}, {"formula": "SrPtSn", "space_group": "Pnma", "share_of_atoms": 0.5, "formation_energy_eV_per_atom": -0.934, "structure_is_from": "the Materials Project"}], "energy_above_that_mixture_meV_per_atom": 55}, "notes_on_the_results": {"notes": ["The relaxed crystal is itself among the listed phases, one from Alexandria.", "No lower state came from starting with parallel spins."]}, "run_times": {"relaxation_and_ground_state": ["The learned potential PET-MAD, first guess at the structure, which DFT may not use (6 atoms): 14 s on 4 vCPUs (AMD EPYC).", "Our DFT code, r²SCAN single point, 5 runs (6 atoms): from 6 s (7×7×7 k-mesh, light settings) to 19 s (9×9×9 k-mesh) on 4 vCPUs, summing to 59 s.", "Our DFT code, r²SCAN relaxation (6 atoms, 7×7×7 k-mesh, 5 steps): 16 s on 4 vCPUs (AMD EPYC).", "Our DFT code, r²SCAN single point with band energies (6 atoms, 7×7×7 k-mesh, bands at 189 k-points): 20 s on 4 vCPUs (AMD EPYC).", "Our DFT code, r²SCAN single point with density of states (6 atoms, 175 k-points, 1,400-point k-mesh for the density of states): 17 s on 4 vCPUs (AMD EPYC).", "Our DFT code, r²SCAN+SOC single point with density of states (6 atoms, 175 k-points, 1,400-point k-mesh for the density of states): 18 s on 16 vCPUs (AMD EPYC).", "Together these used 13 vCPU-minutes."]}}